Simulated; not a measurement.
{"formula": "TbMnO3", "space_group": "Pnma", "property": "relaxed structure and ground state", "method": {"name": "HSEsol", "program": "our DFT code", "in_general": "The crystal is relaxed with density functional theory in our DFT code, a plane-wave PAW code, using HSEsol, a hybrid of PBEsol with a quarter of exact exchange at short range, with spin. DFT starts from a learned potential's guess (PET-MAD or PET-OMat) where that lies near the starting structure, and from the starting structure too where the guess goes far. A few collinear magnetic orders are tried wherever a moment survives, and the relaxation keeps the starting symmetry unless such an order lowers it. All this is at 0 K, for perfectly ordered crystals, without zero-point energy, spin–orbit coupling, a Hubbard U or long-range dispersion forces. Here r²SCAN relaxes each crystal first and searches its magnetic orders. HSEsol then relaxes it again on a coarser k-mesh, and its energy is corrected to the usual mesh by the change that r²SCAN shows between the two. In HSE06, where we tested it, that leaves an error of about 2 meV per atom in an insulator, and up to 20 in a metal. Where both functionals give a crystal no moments and a gap of over 0.15 eV, and r²SCAN shows that the coarser mesh displaces its structure, that is corrected in the same way.", "caveats": ["Holding 4f in the core can leave false steps in formation energy against La and Lu, which keep it in the valence. We haven't measured them in HSEsol. A frozen 4f shell overstates the lanthanides' contraction. In our r²SCAN tests against measured cells, insulators' volumes were typically 2% too large with Pr or Nd and 1 to 2% too small with Dy to Tm, against 0.5% too large with Y, La or Lu.", "Tb's filled 4f level can really lie above the anions' bands, and narrow the gap greatly. Tb₂O₃'s measured optical gap is 3.8 eV (quoted by Gillen et al., arXiv:1208.0503), while in our test HSE06 gave 5.1 with that shell frozen.", "HSEsol keeps HSE06's screening length, which HSE06's authors chose partly by its agreement with 13 solids' measured band gaps, and this crystal may have been among them.", "Our PAW files hold the 4f electrons of Tb in the core, as those of a trivalent ion, so its 4f moments and levels are left out unless a method treats that shell by name."]}, "notes": ["Tb is calculated as trivalent, with its 4f electrons held in the core, so their moment and levels are left out. Its PAW file is pslibrary's, regenerated by Quantum ESPRESSO 7.5's atomic code with an added f projector that was set by agreement with VASP."], "structure": {"cell": {"a": 5.823, "b": 7.269, "c": 5.231}, "sites": [["Tb", "4c", 0.0855, 0.25, 0.4821], ["Mn", "4a", 0, 0, 0], ["O", "4c", 0.4659, 0.25, 0.6085], ["O", "8d", 0.1716, 0.5522, 0.7036]], "relaxed_in": "HSEsol", "starting_structure": "a measured one from the Crystallography Open Database", "before_relaxation": {"space_group": "Pnma", "cell": {"a": 5.856, "b": 7.401, "c": 5.302}, "sites": [["Tb", "4c", 0.081, 0.25, 0.4836], ["Mn", "4a", 0, 0, 0], ["O", "4c", 0.4694, 0.25, 0.6083], ["O", "8d", 0.1733, 0.5523, 0.7085]]}}, "values": {"volume_Å3_per_atom": 11.07, "density_g_per_cm3": 7.86, "formation_energy_eV_per_atom": -2.964, "band_gap_eV": 2.8, "least_direct_gap_eV": 2.98, "magnetic_order_without_4f_moments": "antiferromagnetic", "net_spin_moment_without_4f_moments_μB_per_formula_unit": 0.0, "largest_atomic_spin_moment_without_4f_moments_μB": 3.24}, "measured": ["Measured at an unlisted temperature: a = 5.856 Å, b = 7.401 Å and c = 5.302 Å (Blasco et al., Physical Review B 62, 5609, 2000; COD 1525688). The relaxed volume is 3.6% smaller. In the measured cell, the relaxed fractional coordinates put every atom within 0.03 Å of its measured place."], "notes_on_the_results": {"notes": ["Relaxed TbMnO₃: space group Pnma, 20 atoms in the primitive cell, 11.07 Å³ per atom, 7.86 g/cm³", "Neighbours: Tb has 8 O at 2.25 to 2.53 Å [1 more O at 3.17 Å]. Mn has 6 O (2 at 1.88, 2 at 1.91 and 2 at 2.22 Å) [MnO₆ octahedron, uneven bonds, angles 86 to 94°]. O1 has 2 Mn at 1.91 Å (143° apart) and 2 Tb at 2.25 and 2.31 Å. O2 has 2 Mn at 1.88 and 2.22 Å and 3 Tb (1 at 2.29, 1 at 2.49 and 1 at 2.53 Å). The shortest Tb–Mn distance is 3.02 Å, Mn–Mn 3.63 Å and Tb–Tb 3.77 Å.", "Formation energy: −2.964 eV per atom, from hcp Tb (space group P6_3/mmc, with weak ferromagnetic 5d moments in HSEsol), antiferromagnetic δ-Mn (space group Im-3m, not its usual form) and O₂ molecules.", "Holding 4f in the core can leave false steps in formation energy against La and Lu, which keep it in the valence. We haven't measured them in HSEsol. A frozen 4f shell overstates the lanthanides' contraction. In our r²SCAN tests against measured cells, insulators' volumes were typically 2% too large with Pr or Nd and 1 to 2% too small with Dy to Tm, against 0.5% too large with Y, La or Lu. Tb's filled 4f level can really lie above the anions' bands, and narrow the gap greatly. Tb₂O₃'s measured optical gap is 3.8 eV (quoted by Gillen et al., arXiv:1208.0503), while in our test HSE06 gave 5.1 with that shell frozen.", "Magnetism: antiferromagnetic, with no net moment. Spins are opposed in all of the Mn–Mn pairs at 3.63 Å and in none at 3.91 Å. The spins form alternating (010) layers, 3.6 Å apart. The pairs that O bridges at over 140° are Mn–O–Mn at 3.63 Å (143°), all opposed; and Mn–O–Mn at 3.91 Å (145°), all parallel. The moments within atomic spheres, whose radii are about 0.4 of each atom's shortest bond and so grow with it, are Mn ±3.24, O2 ±0.06 μB. Tb's 4f moment is left out, since its 4f electrons are held in the core. r²SCAN searched the magnetic orders from 17 collinear starts, and its best with opposed spins was then relaxed in HSEsol, as were parallel spins. In HSEsol it lies 7.5 meV per Mn below them. In r²SCAN itself, the best order with opposed spins lies 6.3 meV per Mn below parallel spins.", "r²SCAN had relaxed the crystal to 11.34 Å³ per atom.", "Band gap (HSEsol): 2.80 eV, indirect, from a point near k = (0, 0.5, 0.28) to Γ. The least direct gap is 2.98 eV, at Γ. On this structure r²SCAN's gap is 1.05 eV, and its least direct gap is 1.29 eV. Here k is in the reciprocal axes of the conventional cell."]}, "run_times": {"this_calculation": ["Our DFT code, r²SCAN single point, 6 runs (20 atoms, spin-polarised): from 19 s (32 k-points) to 64 s (64 k-points, light settings) on 4 vCPUs, summing to 4.2 min.", "Our DFT code, r²SCAN single point, 23 runs (spin-polarised): from 6 s (20 atoms, 72 k-points, light settings) to 72 s (40 atoms, 96 k-points) on 16 vCPUs, summing to 7.9 min.", "Our DFT code, r²SCAN relaxation, 4 runs (spin-polarised): from 61 s (20 atoms, 90 k-points, 7 steps) to 3.7 min (40 atoms, 48 k-points, 11 steps) on 16 vCPUs (AMD EPYC), summing to 8.8 min.", "Our DFT code, HSEsol single point, 4 runs (20 atoms, 32 k-points, spin-polarised): 2.4 to 3.6 min each on 16 vCPUs, summing to 12 min.", "Our DFT code, PBEsol+U single point, 4 runs (20 atoms, 18 k-points, spin-polarised): 12 to 19 s each on 4 vCPUs, summing to 58 s.", "Our DFT code, PBEsol+U search for the lowest filling of the orbitals, 2 runs (20 atoms, 18 k-points, spin-polarised, light settings): 9 to 24 s each on 4 vCPUs.", "Our DFT code, HSEsol relaxation, 2 runs (20 atoms, 32 k-points, spin-polarised, 7 steps): 9.9 to 10 min each on 16 vCPUs.", "Our DFT code, r²SCAN single point with band energies, 2 runs (20 atoms, 180 k-points, spin-polarised): 33 s (bands at 23 k-points) and 53 s (bands at 97 k-points) on 16 vCPUs (Intel Xeon).", "Our DFT code, HSEsol single point with band energies (20 atoms, 36 k-points, bands at 2 k-points, spin-polarised): 2.2 min on 16 vCPUs (AMD EPYC).", "Together these used 14 vCPU-hours."]}}